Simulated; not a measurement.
{"what": "The least recoil energy that knocks O off a surface, as in sputtering and in the ion step of plasma atomic layer etching", "surface": "bare TiN(100), then modified (N replaced by 2 O: 4 in the cell, or 5.6 per nm²)", "kick": "It's given to the O atom, along the outward normal.", "series": "Other records change the material, its ending, the modifier, its coverage, the kicked atoms or the angle.", "method": "Born–Oppenheimer molecular dynamics in plane-wave PAW DFT, with r²SCAN in VASP, a cutoff of 400 eV and no dipole correction. It has a shifted 2×2 mesh, Gaussian smearing of 0.2 eV, whose free energy it follows, and the PAW files N, O and Ti_pv.", "search": "The kicked atoms are given one common velocity, and the rest start still, at 0 K. Velocity Verlet moves them on VASP's forces, with no thermostat and a time step that keeps each move under about 0.1 Å. As bonds stretch, the electrons are solved again from spin-polarised starts, and a lower state is taken. A trial near the threshold then goes back to about where that state became the lower. The energy that it still gains is added to the outward motion of the kicked atoms and their ligands. A trial ends once the leading atom has turned back, or has come clear, with whatever it carries, by 2.5 Å more than the covalent radii's sum and at least 4 Å, or by 0.8 Å less once it's over the whole slab and pulled by under 0.2 eV/Å. One that does neither in 1.6 ps or 700 steps, or that nears the slab's next image, counts as not leaving. One that is clear counts as leaving if it has energy to spare. That is its kinetic energy along the normal, less the binding that remains and the numerical drift of the total energy, of which a hot molecule, or one with atoms that weren't kicked, is charged only its rise's share. The binding comes from the slab and the fragment calculated apart, each neutral and as it stands. Kicks are tried until one that takes it off and one that doesn't lie within 6%. That assumes that a stronger kick never does less, which can fail where the atom runs into others or can take them with it. Where that seemed likely, a weaker kick was tried too.", "limits": "This is one site and one direction, and counts only the first flight. What leaves is taken to be neutral, and the electrons stay in their lowest state that was found. Their total spin is free to change, which a real flight may be too quick for, and would then cost more. There are no vibrations, which would spread the threshold, and no spin–orbit coupling, which would lower it for a heavy open-shell atom. It isn't the ion energy at which sputtering begins, since an ion passes on only part of its energy, and that has to be turned outwards.", "check_against_measurements": "Three thresholds in r²SCAN were checked against electron-beam damage. A threshold's largest part is the energy to free an atom, which was checked by 24 elements' cohesive energies, without zero-point or spin–orbit terms. In r²SCAN those are a mean of 0.36 eV (6%) off, and the differences between elements 0.51 eV (25%), of which 94% have the right sign. The three thresholds meet the marks that were set beforehand, and those differences miss theirs, of 20%. Neither check has a surface of this sort, so it's unchecked.", "slab": "Ti₃₂N₂₈O₈, over 71 Å². The slab was cut from the bulk crystal, with 4 atomic layers. The lowest 2 are held at the bulk's places. The modified layer is the lowest, in r²SCAN+rVV10 in our DFT code, of those that learned potentials proposed after 12,544 trial structures. A plasma leaves a layer that is less ordered, and often thicker. Its lattice is r²SCAN+rVV10's, from our DFT code. Its free atoms were relaxed in r²SCAN in VASP, to a largest force of 0.03 eV/Å.", "threshold_in_r²SCAN": {"eV": 11.5, "between_eV": [11.31, 11.93], "found": "where the spare energy vanishes, by interpolation", "the_O_leaves_just_above_it_as": "O", "ratio_to_the_frozen_removal_energy": 1.38, "note": "After a kick of 11.31 eV, O comes clear, but too slowly along the normal to get away. It then still has 1.2 eV of sideways motion, and wasn't followed further, so it might bounce off, and a kick under this threshold remove it in the end."}, "the_kicked_atoms": {"about": "In r²SCAN, before the kick. Bonds are judged by distance, up to 1.25 times the covalent radii's sum, but none is counted between a compound's cations, and only one for an H on a non-metal. Bader's charges scatter by about 0.1 e between like atoms.", "kicked_mass_Da": 16.0, "depth_of_the_O_under_the_highest_atom_Å": 0.02, "bonds_to_the_rest_Å": {"O–Ti": [1.77, 1.95]}, "Bader_charges_e": {"the_kicked_O": -1.05, "mean_of_the_atoms_that_hold_it": {"Ti": 2.08}}}, "frozen_removal_energy": {"about": "The energy to take the kicked atoms far away with every atom frozen, theirs and the slab's, as single points on the r²SCAN structure. The slab and the free atoms are each neutral, and each the lowest that a few starting spins led to. The other methods start from r²SCAN's electronic states, and only rVV10 has long-range dispersion. Nothing relaxes, so it's more than a desorption energy.", "eV": {"r²SCAN": 8.31, "r²SCAN+rVV10": 8.38, "PBEsol": 8.67, "RPBE": 7.77}, "the_methods": "agree that it costs energy", "spread_eV": 0.9, "spread_%_of_r²SCAN's": 10.8, "moments_in_r²SCAN_μB": {"free O": 2, "the slab that is left": 0.02}}, "trials_in_r²SCAN": [{"kick_eV": 11.31, "outcome": "O comes clear, but would fall back", "after_fs": 107, "steps_calculated": 75, "highest_rise_Å": 5.2, "kinetic_energy_along_the_normal_eV": 0.32, "binding_that_remains_eV": 0.58, "spare_eV": -0.34, "gained_by_changes_of_spin_state_eV": 0.02, "drift_of_the_total_energy_%_of_the_kick": 0.7}, {"kick_eV": 11.93, "outcome": "O leaves", "after_fs": 72, "steps_calculated": 61, "highest_rise_Å": 4.9, "kinetic_energy_along_the_normal_eV": 1.54, "binding_that_remains_eV": 0.46, "spare_eV": 1.12, "gained_by_changes_of_spin_state_eV": 0.02, "drift_of_the_total_energy_%_of_the_kick": -0.4}], "the_slowest_flight_that_left": {"about": "In r²SCAN, after the kick of 11.93 eV. The rise, the kinetic energy and the pull are along the normal, for the centre of mass of the kicked atoms with any ligands that hung on them, less any that have broken away. Their moment is that within the PAW spheres, which hold only part of it.", "columns": ["fs", "rise_Å", "kinetic_energy_eV", "the_cell's_potential_energy_eV", "pull_back_eV_per_Å", "moment_μB"], "rows": [[4.6, 0.54, 10.31, 1.62, 4.14, 0.0], [9.68, 1.07, 8.04, 3.68, 4.29, 0.0], [14.42, 1.51, 6.45, 4.89, 2.54, 0.78], [20.62, 2.03, 5.23, 5.8, 2.33, 0.86], [27.34, 2.53, 4.09, 6.47, 2.08, 0.97], [34.65, 3.01, 3.2, 7.0, 1.57, 1.08], [43.87, 3.55, 2.46, 7.46, 1.19, 1.16], [53.8, 4.06, 1.96, 7.69, 0.79, 1.2], [64.36, 4.55, 1.66, 7.9, 0.43, 1.2]], "hardest_pull_eV_per_Å": 4.31, "at_a_rise_of_Å": 0.98, "as_O_comes_clear": {"angle_from_the_normal_deg": 41, "kinetic_energy_of_its_sideways_motion_eV": 1.13, "kinetic_energy_of_the_slab_eV": 1.16, "largest_move_of_an_atom_of_the_slab_Å": 0.57}}, "least_energy_of_a_particle_that_could_give_the_kick": {"about": "By the kinematics of one elastic head-on collision, from the r²SCAN threshold. They hold only for one direct hit from behind the atom, as by an electron that has crossed a thin foil, and aren't thresholds for a plasma's ions.", "an_ion_eV": {"He": 17.9, "Ne": 11.6, "Ar": 14.0, "Kr": 21.3, "Xe": 29.6}, "an_electron_keV": 77.6}, "tests_of_the_method": {"The frozen removal energy in r²SCAN on a shifted 4×4 mesh": {"eV": 8.33, "difference_eV": 0.03, "difference_%": 0.3}}, "structure": {"about": "In Å, with atoms counted from 0.", "cell": [[8.449, 0.0, 0.0], [0.0, 8.449, 0.0], [0.0, 0.0, 22.4]], "symbols": ["Ti", "Ti", "Ti", "Ti", "Ti", "Ti", "Ti", "Ti", "N", "N", "N", "N", "N", "N", "N", "N", "Ti", "Ti", "Ti", "Ti", "Ti", "Ti", "Ti", "Ti", "N", "N", "N", "N", "N", "N", "N", "N", "Ti", "Ti", "Ti", "Ti", "N", "N", "N", "Ti", "Ti", "Ti", "Ti", "N", "N", "N", "Ti", "Ti", "Ti", "Ti", "N", "N", "N", "Ti", "Ti", "Ti", "Ti", "N", "N", "N", "O", "O", "O", "O", "O", "O", "O", "O"], "positions": [[2.112, 4.224, 2.0], [4.224, 6.336, 2.0], [2.112, 0.0, 2.0], [4.224, 2.112, 2.0], [6.336, 4.224, 2.0], [0.0, 6.336, 2.0], [6.336, 0.0, 2.0], [0.0, 2.112, 2.0], [4.224, 4.224, 2.0], [6.336, 6.336, 2.0], [4.224, 0.0, 2.0], [6.336, 2.112, 2.0], [0.0, 4.224, 2.0], [2.112, 6.336, 2.0], [0.0, 0.0, 2.0], [2.112, 2.112, 2.0], [4.224, 4.224, 4.112], [6.336, 6.336, 4.112], [4.224, 0.0, 4.112], [6.336, 2.112, 4.112], [0.0, 4.224, 4.112], [2.112, 6.336, 4.112], [0.0, 0.0, 4.112], [2.112, 2.112, 4.112], [6.336, 4.224, 4.112], [0.0, 6.336, 4.112], [6.336, 0.0, 4.112], [0.0, 2.112, 4.112], [2.112, 4.224, 4.112], [4.224, 6.336, 4.112], [2.112, 0.0, 4.112], [4.224, 2.112, 4.112], [6.336, 4.343, 6.226], [-0.026, 6.355, 6.248], [6.336, -0.099, 6.19], [0.047, 2.094, 6.242], [2.112, 6.331, 6.265], [-0.005, -0.002, 6.292], [2.112, 2.105, 6.294], [0.016, 4.192, 8.248], [2.112, 6.22, 8.652], [-0.093, 0.071, 8.585], [2.112, 2.185, 8.586], [2.112, -0.021, 8.443], [2.112, 4.236, 8.394], [4.276, 2.134, 8.377], [10.561, -0.024, 6.245], [4.177, 2.094, 6.242], [10.561, -4.208, 6.262], [4.251, -2.094, 6.248], [6.337, 2.124, 6.261], [4.238, -4.226, 6.249], [6.337, -2.108, 6.225], [2.112, 0.012, 10.418], [6.337, 2.146, 8.207], [4.208, -4.257, 8.248], [4.317, 0.071, 8.585], [8.397, 2.134, 8.377], [4.23, -0.002, 6.292], [-0.014, 4.223, 6.249], [0.178, -0.03, 10.335], [2.112, 1.893, 10.381], [2.112, 6.515, 10.394], [-2.112, 0.1, 8.318], [4.047, -0.03, 10.335], [0.134, 6.307, 8.27], [4.09, -2.141, 8.27], [6.337, -4.303, 8.33]], "held_atoms": [0, 1, 2, 3, 4, 5, 6, 7, 8, 9, 10, 11, 12, 13, 14, 15, 16, 17, 18, 19, 20, 21, 22, 23, 24, 25, 26, 27, 28, 29, 30, 31], "kicked_atoms": [62], "direction_of_the_kick": [0, 0, 1], "moves_of_over_0.2_Å_by_the_end_of_the_trial_at_11.93_eV": {"Ti 40": [0.0, 0.11, -0.38], "Ti 42": [0.0, -0.17, 0.14], "Ti 53": [0.0, -0.03, 0.57], "O 60": [0.17, -0.4, 0.06], "O 61": [0.0, -0.19, 0.26], "O 62": [0.0, 2.03, 4.9], "O 64": [-0.17, -0.4, 0.06]}}, "run_times": ["r²SCAN relaxation in VASP (68 atoms): 2,049 s on 32 vCPUs (AMD EPYC).", "single point in VASP (r²SCAN), 6 runs (67 to 68 atoms): 180 to 1,052 s each on 32 vCPUs (AMD EPYC, Intel Xeon).", "single points of a free atom or molecule in VASP, in several spin states (r²SCAN) (1 atoms): 37 s on 16 vCPUs (AMD EPYC).", "a leg of a r²SCAN trajectory in VASP, 13 runs (68 atoms): 3,221 to 12,564 s each on 32 vCPUs (AMD EPYC, Intel Xeon).", "single points in VASP (r²SCAN, r²SCAN+rVV10, PBEsol, RPBE), 2 runs (67 to 68 atoms): 322 to 431 s each on 32 vCPUs (AMD EPYC, Intel Xeon).", "single points of a free atom or molecule in VASP, in several spin states (r²SCAN, r²SCAN+rVV10, PBEsol, RPBE) (1 atoms): 45 s on 16 vCPUs (AMD EPYC).", "r²SCAN single point in VASP, with Bader's charges by critic2 (68 atoms): 173 s on 32 vCPUs (Intel Xeon)."]}